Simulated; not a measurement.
{"fragment": "CH3CH2CH", "formula": "C3H6", "face": "Al₃Sc(111)", "about": "Part of a network of reactions for the thermal atomic layer deposition of Al3Sc on itself. The slab was cut from the crystal at rev-vdW-DF2's lattice (a = 4.094 Å), and is 7.3 Å thick, with its lowest 50% of atoms held and Al and Sc outermost. In rev-vdW-DF2 it had the lowest surface energy of 9 endings of 5 low-index faces that aren't polar, each in its smallest cell, at chemical potentials midway between those of the film's equilibria with its two neighbouring solids. In rev-vdW-DF2's tests of this slab with Cl, CO and an adatom, a finer k-mesh than the energies' moved an energy of adsorption by up to 0.03 eV (2.3%), a wider cell (where the site was the same) by 0.04 eV (2.8%), and more held layers by 0.11 eV (7.6%), where the percentages are of those energies' mean size.", "method": "Plane-wave PAW DFT. rev-vdW-DF2 made the structures and vibrations, from starts that learned potentials proposed, and r²SCAN+rVV10, optB88-vdW and RPBE are single points on those structures. optB88-vdW is close kin to rev-vdW-DF2, so their agreement shows little, and RPBE has no dispersion, so it binds large fragments too weakly. A star marks what is adsorbed. Each fragment is alone in its cell on a clean face, where a film that grows is crowded and rough. Energies are electronic, with no zero-point energy unless they say so. The slab is Al48Sc16, with its lowest 32 atoms held, in a cell of 1.16 nm² by 25 Å, with a dipole correction. Its k-mesh is 2×2 shifted for structures and 3×3 shifted for energies, which are extrapolated from a Gaussian smearing of 0.2 eV. Each energy had a search for lower electronic states. rev-vdW-DF2's also tested for a magnet, and the other methods have spin only where it found one. Free molecules and solids were relaxed in rev-vdW-DF2 too, in cells and meshes of their own, and each method has one cutoff for them and the slab. Atoms count as bonded within 1.22 times the sum of their covalent radii plus 0.1 Å, and hollows of different stacking aren't told apart. Wavenumbers are with the slab held still, so by the reduced mass the stretch of a bond to one of its atoms is too low, by up to about half where that atom is much the lighter.", "search": "The learned potential PET-MAD relaxed 112 starts, which were made by docking it at random sites. It then tried 64 changes to the lowest. Another learned potential relaxed 144 more starts. DFT relaxed 4 of the proposed structures.", "known_errors": ["Against 9 binding energies of H, O and small molecules on Ru, Rh and Ir, derived from measurements, the mean absolute error was 0.33 eV (29% of the mean size) in rev-vdW-DF2, 0.49 (43%) in r²SCAN+rVV10, 0.33 (29%) in optB88-vdW and 0.29 (25%) in RPBE. In rev-vdW-DF2, all of them were too strong. RPBE's error is mostly that of NH₃ and two alkanes, which it binds too weakly or not at all. In rev-vdW-DF2, 7 differences between them of over 0.2 eV (0.61 on average) were 25% off, and 100% had the right sign. So rev-vdW-DF2 missed our pass mark (0.2 eV and 25%, with differences under 50% off and 85% right in sign). Trends between faces are barely tested. No measured case had a halogen, a precursor or a large ligand, or was on Mo or a compound.", "A random 75 early fragments were searched again, about three times as hard and from another seed. In rev-vdW-DF2 that found a state over 0.1 eV lower (3% of a mean formation energy) in 6 of them, by at most 0.8 eV. The larger ones among them had had about 50 to 65 starts on PET-MAD, where later ones have 112."], "formation_energy_eV": {"reaction": "3 CH4(g) → CH3CH2CH* + 3 H2(g)", "rev-vdW-DF2": 1.55, "r²SCAN+rVV10": 1.72, "optB88-vdW": 1.51, "RPBE": 2.57, "range": "1.06 eV, 58% of their mean size (0.21 eV without RPBE)", "signs": "agree"}, "in_rev-vdW-DF2": {"bonded": "C to 2 Al and 1 Sc; C to 1 Sc; H to 1 Sc", "bonds_to_the_slab_Å": {"C1–Al(s)": [2.11, 2.11], "C1–Sc(s)": [2.26], "C3–Sc(s)": [2.6], "H4–Sc(s)": [2.15]}, "own_bonds_Å": {"C1–H2": 1.11, "C1–C3": 1.53, "C3–H4": 1.13, "C3–H5": 1.1, "C3–C6": 1.53, "C6–H7": 1.1, "C6–H8": 1.1, "C6–H9": 1.1}, "bader_charge_e": -1.36, "bader_charges_e": {"C1": -1.35, "H2": 0.02, "C3": 0.01, "H4": -0.08, "H5": 0.01, "C6": 0.03, "H7": -0.0, "H8": -0.0, "H9": -0.01}, "work_function_eV": {"clean": 4.43, "with_it": 4.04}, "d_band_centre_of_the_bonded_atoms_when_clean_eV": 1.95, "largest_move_of_a_slab_atom_Å": 0.13, "wavenumbers_cm-1": "82 88 165 218 250 313 428 524 609 738 876 982 1023 1046 1153 1252 1310 1357 1433 1438 1477 2628 2914 2922 2933 2999 3007", "poses_and_their_eV_above_it_on_the_structures_mesh": [["C to 2 Al and 1 Sc; C to 1 Sc; H to 1 Sc", 0.0], ["C to 2 Al and 1 Sc; C to 1 Sc; H to 1 Sc", 0.04], ["C to 2 Al and 1 Sc; H to 1 Sc", 0.15]], "structure_Å": "C1 0.00 0.00 1.31; H2 0.00 -0.99 1.81; C3 -0.01 1.06 2.41; H4 -0.01 2.13 2.03; H5 -0.97 1.02 2.96; C6 1.16 0.95 3.39; H7 1.12 1.74 4.15; H8 1.14 -0.03 3.89; H9 2.12 1.04 2.85; Sc(s) 0.01 1.77 -0.09; Al(s) -1.55 -0.62 0.03; Al(s) 1.57 -0.62 0.03"}, "run_times": ["a search for a fragment's poses with the learned potential PET-MAD (73 atoms): 433 s on 16 vCPUs (AMD EPYC).", "relaxations with a learned potential, and not DFT (73 atoms): 17 s on one shared H100.", "rev-vdW-DF2 relaxation of a slab, 5 runs (64 to 73 atoms): 17 to 120 s each on 16 vCPUs (AMD EPYC, Intel Xeon).", "rev-vdW-DF2 single point on a slab, with a search for lower electronic states, 3 runs (64 to 73 atoms): 14 to 215 s each on 16 vCPUs (AMD EPYC).", "r²SCAN+rVV10 single point on a slab, with a search for lower electronic states, 2 runs (64 to 73 atoms): 59 to 127 s each on 16 vCPUs (AMD EPYC).", "optB88-vdW single point on a slab, with a search for lower electronic states, 2 runs (64 to 73 atoms): 23 to 51 s each on 16 vCPUs (AMD EPYC).", "RPBE single point on a slab, with a search for lower electronic states, 2 runs (64 to 73 atoms): 12 to 33 s each on 16 vCPUs (AMD EPYC).", "rev-vdW-DF2 force constants of an adsorbate by finite differences in the DFT code, 2 runs (73 atoms): 282 to 337 s each on 16 vCPUs (AMD EPYC)."]}